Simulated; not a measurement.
{"title": "Further dissociation, on bare β-Si₃N₄(0001): first AlMe₃ monomer dissociates at its bond to Me; and in this step the fragment gives Me to the face", "sort": "further dissociation", "process": "Steps of this sort occur in chemical vapour and atomic layer deposition. These molecules and this surface are one of many combinations that were calculated for comparison, and need not be a working process.", "equation": "AlMe₂* → AlMe* + Me*", "notation": "A star marks what is bound to the surface. Me is methyl.", "surface": "bare β-Si₃N₄(0001), carrying the product of AlMe₃ → AlMe₂* + Me*. Its Al atom is bonded to three N and one Si of the face's own", "molecules": ["AlMe₃, trimethylaluminium (TMA)"], "series": [{"series": "on several surfaces: first AlMe₃ monomer dissociates at its bond to Me; and in this step the fragment gives Me to the face", "what_changes": "the surface", "here": "bare β-Si₃N₄(0001)"}, {"series": "on bare β-Si₃N₄(0001): first MMe₃ dissociates at its bond to Me; and in this step the fragment gives Me to the face", "what_changes": "the central atom M", "here": "Al"}, {"series": "on bare β-Si₃N₄(0001): AlMe₃ monomer loses one Me after another, the first as it arrives from the gas", "what_changes": "the number of ligands already lost", "here": 1}], "method": {"slab": "The slab was cut from the bulk crystal, with five atomic planes. Its lowest layers are held at the bulk's places, and their cut bonds are capped with H. Its top was annealed with the learned potential PET-MAD-S 1.6, and r²SCAN+rVV10 then chose among several forms. The cell has r²SCAN+rVV10's own lattice constants. This is the cleaved face, whose threefold Si and twofold N atoms have states in the gap. The crystal's own narrow channels run straight through the slab, to its held back. For this record DFT relaxed all but the 60 held atoms of the slab's 136 (AlSi₄₅C₃H₂₇N₆₀), in a periodic cell of 13.16 by 13.16 Å at 120° (1.50 nm²) that is 22.5 Å high. Any DFT that went into making the slab beforehand, as for its lattice constants, was done in our DFT code, another plane-wave PAW code.", "dft": "Plane-wave PAW DFT in VASP 6.6.1, with a cutoff of 500 eV, the Γ point alone, Gaussian smearing of 0.01 eV and a dipole correction. The PAW datasets are VASP's Al, C_GW_new, H_GW, N_GW_new and Si, whose projectors are applied in real space on slabs. Structures were converged on r²SCAN+rVV10's own forces, to 0.03 eV/Å unless a doubt says otherwise, by our optimiser, in which a learned potential only chooses the next point. Each energy is then a single point from a fresh start, with its total moment held at a whole number. Where a closed shell on a slab had orbitals that polarise easily, or a narrow gap, a start with opposed moments was tried too, and a triplet if that won, if the gap was narrow or, in r²SCAN+rVV10, if one atom had filled and empty levels close together. A molecule with a small gap was tried at other total moments. Other methods began from r²SCAN+rVV10's moments, and on a slab kept an open shell's total. The lowest state is given, and that search can miss a lower one. The values in HSE06-D3(BJ), rev-vdW-DF2 and RPBE are such single points on r²SCAN+rVV10's structures, and not those methods' own minima or saddles. RPBE has no dispersion term, so can put a state that dispersion binds, as it does a large adsorbed molecule, far too high. Short launches in RPBE start each run, seed its spins, and print the charges of r²SCAN+rVV10's orbitals, which they then hold still. Their energies and forces, of which VASP can warn, aren't used.", "search": "Paths were searched with the potential PET-MAD (PET-MAD-S 1.6, learned from r²SCAN without spin), with D3(BJ) added. From 9 choices of reacting atoms it relaxed 211 poses with the bonds half made, tried to climb from 34 of them to saddles, and drove the bonds from 20 other starts, and found 32 paths, repeats included. The choices were of these sorts: towards a Si atom bonded to three N, with the Al brought to an N atom bonded to two Si; towards a Si atom bonded to three N. A second learned potential made 155 further searches for saddles. 3 of the lowest paths were then tried in DFT. The record gives one that runs downhill from the gas if there is one, and otherwise the lowest, preferring those without side reactions. Each saddle has a negative curvature in DFT, and was followed down on both sides. A lower path, or another reaction altogether, may exist.", "zero_point_terms": "They are harmonic, from the vibrations of 16 atoms at and around the reacting bonds, with all the others held. Each is for r²SCAN+rVV10's own states, and needn't suit a method whose value is between others. DFT's are from central differences of 0.03 Å, which soften the turning of an X–H, so that a free H₂'s or HF's reads up to about 200i cm⁻¹. "}, "known_errors": ["This sort of step hasn't been checked against measurements. Where 17 of our saddles' energies from the gas were set against experiments, mostly for small molecules on silicon and metals, r²SCAN+rVV10 was off by 0.38 eV on average (70% of their mean size), and too low in 16. On the same structures the error was 0.30 eV (55%) in rev-vdW-DF2, 0.28 eV (51%) in RPBE. These checks, and any counts of repeated searches, are from calculations in our DFT code, another code. On our DFT code's structures for 81 cases, VASP's barriers and energies differed from that code's by a mean 0.016 eV in r²SCAN+rVV10 (1.4% of their mean size), by 0.009 eV or less in HSE06-D3(BJ) and RPBE (under 1%), and by 0.031 eV in rev-vdW-DF2 (3%). In the 38 quickest of 64 cases that were repeated whole, r²SCAN+rVV10's values differed by a median 0.013 eV (1%). But three of those searches ended with another path or site, and had values up to fourfold, or 1.5 eV, apart.", "In 97 random steps of this kind, searched with one potential, a second search with twice the tries found a path more than 0.1 eV lower, or one with no barrier, in 16, where barriers averaged 0.9 eV. Three slower ones hadn't ended, and neither search can find a mechanism that wasn't among its routes.", "In our DFT code, a finer k-mesh moved barriers and reaction energies by under 0.01 eV on average (under 1%), and by 0.17 eV at most.", "Energies are electronic ones, extrapolated to no smearing, with no zero-point, thermal or entropy terms and no spin–orbit coupling. They hold for this slab and coverage, and the slab's size wasn't varied for this case."], "doubts": ["Some of these results are doubtful; see the notes after them."], "reacting_bonds": {"site_and_mechanism": "towards a Si atom bonded to three N, with the Al brought to an N atom bonded to two Si", "bonds_to_form": ["C129–Si88"], "bonds_to_break": ["Al124–C129"], "pairs_that_the_search_drew_together": ["Al124–N104"]}, "outcome": "One saddle was found on the path.", "values": [{"quantity": "barrier", "definition": "The energy of the saddle less that of the surface before the step.", "eV": {"r²SCAN+rVV10": 1.19, "HSE06-D3(BJ)": 1.25, "rev-vdW-DF2": 1.13, "RPBE": 1.23}, "agreement": "The slab's 3 methods with dispersion span 0.12 eV, or 10% of r²SCAN+rVV10's value.", "zero_point_term_to_add_eV": {"r²SCAN+rVV10": -0.03}}, {"quantity": "reverse barrier", "definition": "The energy of the saddle less that of the path's end.", "eV": {"r²SCAN+rVV10": 0.88, "HSE06-D3(BJ)": 0.85, "rev-vdW-DF2": 0.91, "RPBE": 0.84}, "agreement": "The slab's 3 methods with dispersion span 0.06 eV, or 7% of r²SCAN+rVV10's value.", "zero_point_term_to_add_eV": {"r²SCAN+rVV10": -0.06}}, {"quantity": "reaction energy", "definition": "The energy of the path's end less that of the surface before the step. It's negative where the step releases energy. The product is the minimum in which this path ends, and may not be the lowest.", "eV": {"r²SCAN+rVV10": 0.31, "HSE06-D3(BJ)": 0.39, "rev-vdW-DF2": 0.22, "RPBE": 0.39}, "agreement": "The slab's 3 methods with dispersion agree on the sign, and span 0.17 eV, or 55% of r²SCAN+rVV10's value. RPBE, without dispersion, has the same sign as r²SCAN+rVV10.", "zero_point_term_to_add_eV": {"r²SCAN+rVV10": 0.03}}, {"quantity": "reaction energy to the lowest product found", "definition": "The same equation's energy, to the lowest product of a separate search over sites and conformers, which a learned potential proposed and DFT relaxed. No path to that product was calculated. Its route or site, before it relaxed: towards a Si atom bonded to three N, with the Al brought to an N atom bonded to two Si. In it Si86 is bonded to N97, N80, N95 and C129; N103 is bonded to Si67, Si93 and Al124; Al124 is bonded to N101, N103 and N99; C129 is bonded to H131, H132, H130 and Si86.", "eV": {"r²SCAN+rVV10": -1.25, "HSE06-D3(BJ)": -1.33, "rev-vdW-DF2": -1.2, "RPBE": -0.88}, "agreement": "The slab's 3 methods with dispersion agree on the sign, and span 0.13 eV, or 10% of r²SCAN+rVV10's value. RPBE, without dispersion, has the same sign as r²SCAN+rVV10."}], "rate_constants": {"about": "log₁₀ of rates in s⁻¹ over one saddle at one site, by harmonic transition-state theory. Each takes its method's energies, and r²SCAN+rVV10's quantum vibrations of the atoms that the zero-point terms cover, with those under 50 cm⁻¹ raised to that. The spread is that of the methods with dispersion. It isn't the whole error, since tunnelling, other paths, anharmonic motion and the other atoms' entropy are left out. None is given where a barrier is too low for the theory, or from a molecule that the method binds by under 3kT. They haven't been checked against measurements, and aren't rates of growth or etching.", "tables": [{"of": "From the surface before the step over the saddle.", "rates": [{"celsius": 100, "log10_per_second": {"r²SCAN+rVV10": -3.6, "HSE06-D3(BJ)": -4.3, "rev-vdW-DF2": -2.8, "RPBE": -4.1}, "spread_in_decades": 1.5}, {"celsius": 200, "log10_per_second": {"r²SCAN+rVV10": -0.2, "HSE06-D3(BJ)": -0.8, "rev-vdW-DF2": 0.4, "RPBE": -0.6}, "spread_in_decades": 1.2}, {"celsius": 300, "log10_per_second": {"r²SCAN+rVV10": 1.9, "HSE06-D3(BJ)": 1.5, "rev-vdW-DF2": 2.5, "RPBE": 1.6}, "spread_in_decades": 1.0}, {"celsius": 400, "log10_per_second": {"r²SCAN+rVV10": 3.5, "HSE06-D3(BJ)": 3.1, "rev-vdW-DF2": 3.9, "RPBE": 3.2}, "spread_in_decades": 0.8}]}, {"of": "Backwards from the path's end over the saddle.", "rates": [{"celsius": 100, "log10_per_second": {"r²SCAN+rVV10": 1.8, "HSE06-D3(BJ)": 2.2, "rev-vdW-DF2": 1.4, "RPBE": 2.4}, "spread_in_decades": 0.8}, {"celsius": 200, "log10_per_second": {"r²SCAN+rVV10": 4.3, "HSE06-D3(BJ)": 4.6, "rev-vdW-DF2": 4.0, "RPBE": 4.7}, "spread_in_decades": 0.6}, {"celsius": 300, "log10_per_second": {"r²SCAN+rVV10": 5.9, "HSE06-D3(BJ)": 6.1, "rev-vdW-DF2": 5.6, "RPBE": 6.2}, "spread_in_decades": 0.5}, {"celsius": 400, "log10_per_second": {"r²SCAN+rVV10": 7.0, "HSE06-D3(BJ)": 7.2, "rev-vdW-DF2": 6.8, "RPBE": 7.3}, "spread_in_decades": 0.4}]}]}, "notes": ["Al124–C129 parted between intermediate 1 and the path's end, along a rough scan that rose by 0.01 eV at most and stayed below the highest saddle.", "Where two minima follow each other on the path, the saddle between them wasn't located. They can differ in conformation or in bonding.", "HSE06-D3(BJ)'s exact exchange is on VASP's coarser grid (PRECFOCK = Fast). "], "states": {"about": "All of these are r²SCAN+rVV10's, unless a key names another method. An atom's number is its place in the cell, and a bonded neighbour is any atom within about 1.3 times the sum of the covalent radii, which at a saddle can be a mere contact. Energies count from the surface before the step, with any arriving gas far away. An imaginary wavenumber is from DFT's curvature along a direction that the optimiser's model gave, so its size is roughly a lower limit. Stiff vibrations are the harmonic ones above 1300 cm⁻¹, of the atoms around the reacting bonds alone. A slab's gap and edges are those of the whole thin slab at its k-points, surface states and underside included, so they aren't the material's own. The dipole is the whole cell's, and is positive where its positive end is on top. Bader's charges are from VASP's smooth valence density, in basins that critic2 found, and in tests lay up to 0.23 e from those of our DFT code (about 6% of Si's, and 10% of H's). ", "in_order": [{"state": "the surface before the step", "is": "a minimum", "energy_eV": 0.0, "lengths_Å": {"C129–Si88": 4.5, "Al124–C129": 1.94, "Al124–N104": 3.02}, "stiff_vibrations_per_cm": [1430, 1434, 3016, 3095, 3103], "bonded_neighbours_Å": {"Si88": "N100 1.59, N82 1.70, N94 1.73", "N104": "Si91 1.61, Si68 1.68", "Al124": "C129 1.94, N101 1.97, N74 2.05, N98 2.16, Si65 2.54", "C129": "H130 1.09, H131 1.09, H132 1.09, Al124 1.94"}, "bader_charges_e": {"Si88": 2.9, "N104": -2.17, "Al124": 2.35, "C129": -0.66}, "gap_eV": {"r²SCAN+rVV10": 2.47, "HSE06-D3(BJ)": 3.35}, "band_edges_from_the_vacuum_eV": {"r²SCAN+rVV10": {"highest_filled": -5.66, "lowest_empty": -3.2}, "HSE06-D3(BJ)": {"highest_filled": -6.2, "lowest_empty": -2.85}}, "dipole_e_Å": -0.89}, {"state": "the path's start", "is": "a minimum", "energy_eV": 0.0, "lengths_Å": {"C129–Si88": 4.5, "Al124–C129": 1.94, "Al124–N104": 3.02}}, {"state": "the saddle", "is": "a saddle", "energy_eV": 1.19, "lengths_Å": {"C129–Si88": 2.67, "Al124–C129": 1.99, "Al124–N104": 1.98}, "angles_deg": {"Al124–C129–Si88": 80}, "stiff_vibrations_per_cm": [1386, 1423, 2901, 2989, 3125], "bonded_neighbours_Å": {"Si88": "N100 1.60, N82 1.73, N94 1.75, Al124 3.03", "N104": "Si91 1.66, Si68 1.74, Al124 1.98", "Al124": "N104 1.98, N74 1.99, N98 2.08, C129 1.99, Si71 2.46, Si88 3.03", "C129": "H131 1.09, H132 1.10, H130 1.11, Al124 1.99"}, "bader_charges_e": {"Si88": 2.89, "N104": -2.26, "Al124": 2.35, "C129": -0.77}, "gap_eV": {"r²SCAN+rVV10": 1.93, "HSE06-D3(BJ)": 2.77}, "dipole_e_Å": -0.72, "other_bonds_since_the_reactants": "Si65–Al124 and N101–Al124 parted"}, {"state": "intermediate 1", "is": "a minimum", "energy_eV": 0.88, "lengths_Å": {"C129–Si88": 1.98, "Al124–C129": 2.25, "Al124–N104": 1.93}, "other_bonds_since_the_reactants": "Si88–Al124 and Al124–H132 formed, and Si65–Al124 and N101–Al124 parted"}, {"state": "the path's end", "is": "a minimum", "energy_eV": 0.31, "lengths_Å": {"C129–Si88": 1.87, "Al124–C129": 3.28, "Al124–N104": 2.19}, "stiff_vibrations_per_cm": [1407, 1440, 2955, 3049, 3145], "bonded_neighbours_Å": {"Si88": "N100 1.62, N82 1.81, N94 1.84, C129 1.87", "N104": "Si91 1.69, Si68 1.74, Al124 2.19", "Al124": "N74 1.89, N101 1.96, N98 2.08, N104 2.19, Si65 2.51, Si71 2.61, Si68 2.63", "C129": "H130 1.09, H131 1.10, H132 1.10, Si88 1.87"}, "bader_charges_e": {"Si88": 2.99, "N104": -2.23, "Al124": 2.35, "C129": -0.66}, "gap_eV": {"r²SCAN+rVV10": 1.27, "HSE06-D3(BJ)": 1.97}, "dipole_e_Å": -0.64}]}, "structures": {"about": "Positions in Å of the reacting groups and the atoms that hold them, with the vacuum along +z. The slab is periodic in its plane, so two bonded atoms may be printed a cell apart. The minima and saddles are r²SCAN+rVV10's.", "the path's start": "Si65 5.11 9.24 11.52; Si68 2.59 7.41 11.60; Si71 5.39 6.18 11.57; N74 4.37 7.59 11.71; N82 4.36 4.80 11.55; Si88 3.89 3.74 12.79; Si91 1.38 5.23 12.78; N94 2.23 3.79 13.26; N98 6.25 6.44 13.04; N100 4.68 2.38 13.05; N101 4.56 9.77 13.03; N104 2.19 6.59 13.01; Al124 4.81 7.93 13.68; C129 4.06 7.41 15.39; H130 4.08 6.33 15.52; H131 3.00 7.71 15.44; H132 4.57 7.86 16.24", "the saddle": "Si65 5.07 9.22 11.65; Si68 2.61 7.46 11.53; Si71 5.47 6.14 11.46; N74 4.38 7.52 11.70; N82 4.38 4.80 11.55; Si88 4.00 3.79 12.89; Si91 1.45 5.23 12.79; N94 2.29 3.80 13.26; N98 6.22 6.25 12.99; N100 4.73 2.38 13.06; N101 4.42 9.87 13.01; N104 2.37 6.59 13.01; Al124 4.27 6.73 13.53; C129 4.34 5.39 14.99; H130 4.79 4.39 14.86; H131 3.41 5.26 15.55; H132 5.11 5.84 15.64", "the path's end": "Si65 5.12 9.23 11.49; Si68 2.62 7.47 11.48; Si71 5.38 6.13 11.47; N74 4.38 7.59 11.46; N82 4.40 4.77 11.58; Si88 4.13 3.88 13.13; Si91 1.58 5.32 12.83; N94 2.30 3.86 13.25; N98 6.14 6.51 12.99; N100 4.70 2.36 13.03; N101 4.43 9.62 13.02; N104 2.51 6.72 13.04; Al124 4.45 7.68 13.35; C129 4.60 4.71 14.74; H130 5.68 4.74 14.90; H131 4.16 4.06 15.50; H132 4.18 5.71 14.93"}, "notes_on_the_results": {"doubts": ["On the prepared surface one Me had left the Al atom, which the equations don't show.", "Another proposed path, which might be lower, came to nothing in DFT. It reacted in another way first."]}, "run_times": ["search for the lowest product with the learned potential PET-MAD and D3(BJ), 2 runs (136 atoms): 494 to 845 s each on 16 vCPUs (AMD EPYC).", "first guesses at the step's saddles with the learned potential PET-MAD and D3(BJ), 2 runs (136 atoms): 677 to 1,010 s each on 16 vCPUs (AMD EPYC).", "relaxations with a learned potential, and not DFT, 2 runs (136 atoms): 47 to 86 s each on one shared H100.", "checks of the proposed structures with the learned potential PET-MAD and D3(BJ), 3 runs (136 atoms): 29 to 124 s each on 8 vCPUs (AMD EPYC, Intel Xeon).", "r²SCAN+rVV10 relaxation in VASP, with the learned potential PET-MAD choosing the steps, 7 runs (123 to 136 atoms): 297 to 1,041 s each on 32 vCPUs (AMD EPYC, Intel Xeon).", "r²SCAN+rVV10 single point in VASP, after a rough start in RPBE, 11 runs (123 to 136 atoms): 217 to 642 s each on 32 vCPUs (AMD EPYC, Intel Xeon).", "r²SCAN+rVV10 relaxation of a molecule in VASP, with the learned potential PET-MAD choosing the steps (13 atoms): 1,055 s on 8 vCPUs (AMD EPYC).", "r²SCAN+rVV10 single point of a molecule in VASP, after a rough start in RPBE (13 atoms): 161 s on 8 vCPUs (AMD EPYC).", "search for the step's paths with the learned potential PET-MAD and D3(BJ) (136 atoms): 5,709 s on 16 vCPUs (AMD EPYC).", "searches for saddles and their ends with a learned potential, and not DFT, 3 runs (136 atoms): 24 to 287 s each on one shared H100.", "turning groups about their bonds, with no energies: 3 s on 4 vCPUs (AMD EPYC).", "r²SCAN+rVV10 search for saddles and their ends in VASP, with the learned potential PET-MAD choosing the steps (136 atoms): 7,359 s on 32 vCPUs (Intel Xeon).", "rev-vdW-DF2 single point in VASP, after a rough start in RPBE, 4 runs (136 atoms): 165 to 200 s each on 16 vCPUs (AMD EPYC, Intel Xeon).", "RPBE single point in VASP, after a rough start in RPBE, 4 runs (136 atoms): 162 to 181 s each on 16 vCPUs (Intel Xeon).", "HSE06-D3(BJ) single point in VASP, after a rough start in RPBE, 4 runs (136 atoms): 400 to 2,632 s each on 32 vCPUs (AMD EPYC, Intel Xeon).", "r²SCAN+rVV10 force constants by finite differences in VASP, 3 runs (136 atoms): 5,866 to 8,479 s each on 32 vCPUs (AMD EPYC, Intel Xeon)."]}